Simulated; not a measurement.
{"formula": "W2MoSe2S4", "space_group": "P-6m2", "property": "dielectric response", "method": {"name": "r²SCAN perturbation theory for the field, and r²SCAN+rVV10 finite displacements for the vibrations, at 0 K", "program": "dft", "known_error": "In our tests against measurements, in r²SCAN, electronic permittivities over 5, in transition metals' compounds, were typically 16% too high (12 crystals), and static ones under 20 in those compounds were 13% off (10, mostly measured at room temperature)."}, "notes": ["In our tests on crystals that have gaps under 1.5 eV and no Pb or Bi, the electronic permittivity was up to 40% off.", "The indices and the reflectance, at normal incidence, hold well below the gap and above the vibrations, and the polarisability is by Clausius and Mossotti's relation. A single permittivity is a mean over directions, and the single index and the reflectance follow from the mean electronic permittivity. The principal indices are listed lowest first, and the birefringence is their spread.", "Tensors have x along a and y in the plane of a and b, and a Born tensor is that of the atom at its site's listed position, with a row for each direction of the field. An element's sites are numbered in the structure's order.", "The listed frequencies are harmonic, at Γ and transverse, with each degenerate set given once. Stability away from Γ wasn't calculated.", "The values leave out spin–orbit coupling.", "The remaining notes are on the crystal's structure and ground state.", "The gap in r²SCAN+rVV10 is typically 20 to 30% too narrow, by our tests."], "caution": "Some of these results are doubtful; see the notes after them.", "structure": {"cell": {"a": 3.21, "c": 19.655}, "sites": [["W", "2g", 0, 0, 0.327], ["Mo", "1c", "1/3", "2/3", 0], ["Se", "2g", 0, 0, 0.086], ["S", "2h", "1/3", "2/3", 0.2481], ["S", "2h", "1/3", "2/3", 0.4058]], "relaxed_in": "r²SCAN+rVV10", "starting_structure": "a calculated one from the Alexandria database"}, "values": {"static_permittivity": 11.0, "electronic_permittivity": 10.9, "ionic_permittivity": 0.12, "refractive_index": 3.3, "principal_refractive_indices": [2.259, 3.713, 3.713], "birefringence": 1.455, "reflectance_below_the_gap": 0.286, "electronic_polarisability_Å3_per_formula_unit": 32.1, "static_permittivity_tensor": [[14.0, 0, 0], [0, 14.0, 0], [0, 0, 5.12]], "electronic_permittivity_tensor": [[13.8, 0, 0], [0, 13.8, 0], [0, 0, 5.1]], "born_charges_e": [{"site": "W", "mean": -0.34, "tensor": [[-0.36, 0, 0], [0, -0.36, 0], [0, 0, -0.29]]}, {"site": "Mo", "mean": -1.32, "tensor": [[-1.73, 0, 0], [0, -1.73, 0], [0, 0, -0.49]]}, {"site": "Se", "mean": 0.65, "tensor": [[0.86, 0, 0], [0, 0.86, 0], [0, 0, 0.23]]}, {"site": "S1", "mean": 0.18}, {"site": "S2", "mean": 0.16, "tensor": [[0.18, 0, 0], [0, 0.18, 0], [0, 0, 0.12]]}], "infrared_active_frequencies_cm-1": [22, 37, 293, 294, 350, 362, 420, 432], "permittivity_that_each_adds": [0.0, 0.0, 0.0, 0.11, 0.01, 0.0, 0.0, 0.0], "other_optical_frequencies_cm-1": [5, 33, 172, 248, 292, 349, 422, 434], "highest_polar_longitudinal_frequency_cm-1": 433}, "ground_state": {"method": "r²SCAN+rVV10", "program": "dft", "energy_above_hull_meV_per_atom": 20, "magnetic_order": "none"}, "notes_on_the_results": {"notes": ["The least direct gap is only 1.28 eV in r²SCAN+rVV10, whose gaps are usually too narrow, so the electronic permittivity and the figures that grow with it may be too large. In our tests r²SCAN's ε∞ was 7% above measurement in GaAs, but 29% in Cu₂O, whose band edge has d states.", "Of the 0.12 that the ions add to the mean permittivity, 0.11 comes from the vibration at 294 cm⁻¹ (kinetic energy 62% Mo and 38% Se). The polar vibrations' mean frequency, weighted by what each adds and taken over inverse squares, is 300 cm⁻¹. That leaves out those under 294 cm⁻¹, which together add under 0.01.", "The lowest optical vibration's kinetic energy is 74% W and 26% S, and the highest one's 75% S and 25% W.", "The lowest frequency is too near zero to tell whether the crystal would distort, since for such a vibration a real one under 20 cm⁻¹ can't be told from an imaginary one.", "In this method a strain lowers the structure's energy, so it is mechanically unstable, and these values are for it undistorted."]}, "run_times": {"this_property": ["r²SCAN+rVV10 finite-difference Γ-point phonons with their ground state (9 atoms, 200 k-points): 46 s on 16 vCPUs (AMD EPYC).", "r²SCAN DFPT permittivity and Born charges with their ground state (9 atoms, 200 k-points, further k-points of its own for the field's response): 25 s on 16 vCPUs (AMD EPYC).", "Together these used 19 vCPU-minutes."]}}